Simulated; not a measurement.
{"formula": "Tl2BaThS4", "space_group": "P2/m", "property": "effective masses", "method": {"name": "r²SCAN+rVV10 without spin–orbit coupling or phonons, as the bare bands' conductivity masses, averaged over each edge's carriers at 300 K", "program": "The DFT code and BoltzTraP2 26.3.1", "known_error": "We have no test on the bands of thorium, whose masses depend strongly on the functional."}, "notes": ["A carrier's mass is the harmonic mean over directions.", "The distance to the next band is the least at one k-point, among the states within 0.1 eV of the edge.", "In reality an actinide's 5f bands are much changed by spin–orbit coupling and by correlation, which are left out, so the figures for any edge that is made of them are only a rough guide.", "Coordinates of k are in the reciprocal axes of the conventional cell.", "The remaining notes are on the crystal's structure and ground state.", "The gap in r²SCAN+rVV10 is typically 20 to 30% too narrow, by our tests.", "With spin–orbit coupling a gap in r²SCAN+rVV10 is usually too narrow, so it needn't be nearer the real one than the gap without."], "values": {"electron_mass_mₑ": 1.1, "electron_masses_by_direction_mₑ": {"at 5° from [101]": 0.62, "along b": 0.88, "at 4° from [10−1]": 9.9}, "electron_density_of_states_mass_mₑ": 2.7, "effective_density_of_conduction_states_at_300_K_per_cm3": 1.1e+20, "conduction_bottom_at": "near k = (0.44, 0.35, −0.44)", "distance_to_the_next_conduction_band_eV": 0.26, "hole_mass_mₑ": 0.48, "hole_masses_by_direction_mₑ": {"at 2° from the normal to the ab plane": 0.32, "along b": 0.48, "at 2° from a": 0.94}, "hole_density_of_states_mass_mₑ": 0.5, "effective_density_of_valence_states_at_300_K_per_cm3": 8.9e+18, "valence_top_at": "zone-boundary point k = (0, 0, 0.5)", "distance_to_the_next_valence_band_eV": 0.84}, "structure": {"cell": {"a": 7.626, "b": 4.304, "c": 7.735, "beta": 108.82}, "sites": [["Tl", "1a", 0, 0, 0], ["Tl", "1e", 0.5, 0.5, 0], ["Ba", "1f", 0, 0.5, 0.5], ["Th", "1g", 0.5, 0, 0.5], ["S", "2m", 0.2737, 0, 0.7132], ["S", "2n", 0.2887, 0.5, 0.2914]], "relaxed_in": "r²SCAN+rVV10", "starting_structure": "a calculated one from the Alexandria database"}, "ground_state": {"method": "r²SCAN+rVV10", "program": "dft", "energy_above_hull_meV_per_atom": 70, "magnetic_order": "none"}, "run_times": {"this_property": ["r²SCAN+rVV10 single point with band energies, 5 runs (8 atoms, 36 k-points): from 8 s (bands at 72 k-points) to 18 s (bands at 320 k-points) on 16 vCPUs (Intel Xeon), summing to 64 s.", "r²SCAN+rVV10 single point with band energies, 2 runs (8 atoms, 36 k-points): 8 s (bands at 1 k-point) and 14 s (bands at 5 k-points) on 4 vCPUs (Intel Xeon).", "BoltzTraP2, band interpolation and Boltzmann transport (8 atoms, 3 bands, 568 irreducible k-points): 26 s on 4 vCPUs (Intel Xeon).", "Together these used 20 vCPU-minutes."]}}